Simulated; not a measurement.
{"formula": "Mg3Zn6Ga5", "space_group": "Pmmn", "property": "Bader charges", "method": {"name": "r²SCAN, with Bader's analysis of the density", "program": "our DFT code", "known_error": "In our tests on over 100 crystals, our DFT code's and VASP's mean charges of an element differed by 0.01 e in the median, and by about 0.3 e at most, in perchlorates, where our DFT code's match a calculation with all the electrons."}, "notes": ["Sites are numbered by element in the order of the structure's list, and are given only where an element's atoms differ by 0.05 e or more.", "A Bader charge is not an oxidation state: in a salt it's usually smaller, and in an alloy it also counts how the atoms share the space.", "Our own script averages the atoms' charges, and gives any maximum of the density on a bond between two like atoms of a non-metal or metalloid to those atoms.", "Electrons between the atoms, as in an electride, count as an atom's unless the density has a maximum there."], "values": {"mean_charges_e": {"Mg": 1.57, "Zn": -0.28, "Ga": -0.61}, "charges_of_unlike_sites_e": {"Zn1": -0.3, "Zn2": -0.31, "Zn3": -0.33, "Zn4": -0.2, "Ga1": -0.61, "Ga2": -0.39, "Ga3": -0.82}, "mean_basin_volumes_Å3": {"Mg": 6.9, "Zn": 17.9, "Ga": 21.9}}, "structure": {"origin_choice": 2, "cell": {"a": 4.112, "b": 12.555, "c": 9.191}, "sites": [["Mg", "2a", 0.25, 0.25, 0.2182], ["Mg", "4e", 0.25, 0.5719, 0.2364], ["Zn", "2b", 0.25, 0.75, 0.0223], ["Zn", "2b", 0.25, 0.75, 0.5703], ["Zn", "4e", 0.25, 0.0871, 0.9966], ["Zn", "4e", 0.25, 0.552, 0.5629], ["Ga", "2a", 0.25, 0.25, 0.804], ["Ga", "4e", 0.25, 0.1481, 0.5564], ["Ga", "4e", 0.25, 0.5885, 0.8342]], "relaxed_in": "r²SCAN", "starting_structure": "a calculated one from the Alexandria database"}, "ground_state": {"method": "r²SCAN", "program": "our DFT code", "energy_above_hull_meV_per_atom": 41, "magnetic_order": "none"}, "run_times": {"this_property": ["Our DFT code, r²SCAN single point with Bader charges (28 atoms, 192 k-points): 59 s on 16 vCPUs (Intel Xeon)."]}}